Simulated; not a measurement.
{"formula": "CaAuIn2", "space_group": "Cmcm", "property": "optical response and colour of a metal", "method": {"name": "r²SCAN", "program": "dft", "known_error": "In our tests on 21 metals, its reflectance near 633 nm missed the measured one by 4 percentage points in the median, but by 19 to 28 in copper, TiN and AuAl₂, and in an earlier test by 38 in VN."}, "notes": ["The spectrum is that of independent particles, without local fields or spin–orbit coupling. The free electrons' damping isn't calculated, but taken as 0.1 eV. The transitions between bands are smeared by 0.1 eV, and their lifetimes, which would smooth peaks and dips, are left out.", "A reflectance is a flat surface's at normal incidence, and the colour is that of its mirror reflection in daylight. They and ε are means over polarisations. The film is free-standing and has that mean ε, and the sunlight is AM1.5G. The sphere is far smaller than the wavelength, and a value for a range is a mean over photon energy.", "r²SCAN puts the filled d bands of Au too high, so any transitions from them begin too low, in a true metal by some tenths of an eV.", "The lowest plasmon is taken as the first energy at which ε₁ rises through zero with an ε₂ under 2, or under 5 if that zero is sharp. The strongest peak of energy loss can lie far higher. Over 8 eV ε₁ often grazes zero, so the plasmon can be many eV wide, and another zero could have counted. Its energy hasn't been tested against measurement."], "values": {"unscreened_plasma_energy_of_free_electrons_eV": 4.59, "least_unscreened_plasma_energy_over_polarisations_eV": 4.13, "polarisation_of_plasmon_and_onset": "along a", "lowest_plasmon_eV": 11.41, "interband_onset_eV": null, "reflectance_percent": {"450 nm": 64, "550 nm": 58, "633 nm": 56, "650 nm": 57}, "permittivity_at_633_nm": {"ε1": -2.0, "ε2": 22}, "interband_ε2": {"0.5 eV": 36, "0.75 eV": 38, "1 eV": 30, "1.25 eV": 27, "1.5 eV": 27, "2 eV": 21, "3 eV": 14, "5 eV": 4.0}, "plasmonic_quality_−ε1/ε2_at_633_nm": 0.09, "colour_CIELAB": {"L*": 81, "a*": 0, "b*": -5, "C*": 5}, "sunlight_absorbed_by_an_opaque_piece_percent": 39, "daylight_through_a_10_nm_film_percent": 20, "width_of_hyperbolic_range_eV": 0.0, "absorption_of_a_small_sphere_in_water_um2_per_um3": {"400 to 700 nm": 13, "700 to 1350 nm": 5.6}, "mean_interband_ε2_from_800_to_2500_nm": 31}, "structure": {"cell": {"a": 4.581, "b": 10.868, "c": 7.596}, "sites": [["Ca", "4c", 0, 0.0749, 0.25], ["Au", "4c", 0, 0.7891, 0.25], ["In", "8f", 0, 0.3646, 0.0507]], "relaxed_in": "r²SCAN", "starting_structure": "a measured one from the Crystallography Open Database"}, "ground_state": {"method": "r²SCAN", "program": "dft", "energy_above_hull_meV_per_atom": 0, "magnetic_order": "none"}, "notes_on_the_results": {"notes": ["The free electrons' plasma energy is 4.59 eV (5.0 along a, 4.1 along b and 4.6 along c). The plasmon is given for light polarised along a, where the crystal conducts best. That polarisation's ε₁ first rises through zero at 1.39 eV, but with an ε₂ of 13 that is too damped to count as a plasmon. The lowest zero that is sharp, or has little loss, is the plasmon at 11.41 eV.", "For light polarised along a, the ε₂ of the transitions between bands is already over 1 at 0.3 eV, the lowest energy that is looked at, so no onset is given. A clear window, in which it stays under 1 just above the plasmon, is looked for only where the plasmon lies under 5 eV.", "At 633 nm, by axis, ε is 8.3 + 16i along a, −11 + 27i along b and −3.7 + 22i along c. Depending on the polarisation, it reflects 45% along a, 67% along b and 58% along c, a contrast of 22 points.", "The absorption of a small sphere of it in water has no strong, clear peak between 0.5 and 5 eV, but rises to 123 μm² per μm³ by 5 eV. The sphere's plasmon needs ε₁ near −3.5 and a small ε₂.", "From 0.62 eV to 2.54 eV, ε₁ is negative for one polarisation and positive for another. But to count as hyperbolic it has to be larger in size than ε₂ in both, and no such range is 0.05 eV wide. Within that stretch it comes nearest at 2.28 eV, where ε is 9.8 + 21i along a, −9.7 + 21i along b and −4.1 + 23i along c."]}, "run_times": {"this_property": ["r²SCAN single point with independent-particle optics (8 atoms, 320 k-points, 64 empty bands): 31 min on 4 vCPUs (AMD EPYC)."]}}